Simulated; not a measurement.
{"material": "amorphous SiO₂/largely crystalline HfO₂ with an oxide layer of 75% Al and 25% Sn", "family": "dipole layers between amorphous silica and largely crystalline hafnia", "design": {"dopant": "Sn", "codopant": "Al", "share": 75}, "added_cations_1e14_per_cm2": {"Al": 5.44, "Sn": 1.81}, "method": "Learned potentials made this structure. NEP89 quenched the two films, and PET-MAD relaxed them, and then, with every mass set to 25 u, melted the middle of the stack at 5000 K, held it at 3200 K for 4.5 ps, cooled it to 1400 K in 9 ps and then to 100 K, and relaxed it. r²SCAN at 500 eV (PAW, Γ point, dipole correction) then relaxed it for up to 12 steps, towards 0.12 eV/Å. Atoms tagged 0 stayed where the potentials put them, and those tagged 2 moved as one body. The undoped stacks' and crystalline oxides' values were calculated beforehand in the DFT code, with the same PAW files. A threshold shift is the vacuum step of a blank, which is the same stack with a layer of HfO₂, less this stack's.", "check_against_measurements": "This method missed its check: for six elements, differences between mean shifts were 0.32 V off, where 0.25 was allowed and predicting no change gives 0.44. That supports a large change's direction, and not its size. The other quantities are unchecked. Measured with Al alone, in other stacks: +40 mV for each 10¹⁴/cm² (Suarez-Segovia et al., IEEE Electron Device Letters), and +0.12 V for 0.56 nm of its oxide (Zheng et al., IEEE Transactions on Electron Devices, 2022). No measured shift was compared for Sn.", "limits": "There is no silicon channel, gate metal or fixed charge, and the layer was put at the interface by hand. The potentials have no explicit long-range electrostatics. PET-MAD's energies favour large dipoles more than r²SCAN's do, so it probably exaggerates differences between layers. The slab's free faces can set its gap. The melt's height is fixed by an assumed volume for each oxide, which the added thickness mostly repeats.", "note": "This is one small glass. Its step scatters from glass to glass by 0.6 to 1.2 V, depending on the layer, so only the mean of many is a prediction. A state's shares are as the DFT code divides it among the atoms, and another division would give other shares.", "zero_of_the_shifts": "The blank only adds HfO₂ to HfO₂, which should shift nothing, yet its vacuum step lies 0.26 ± 0.05 V from that of the stack with no layer, for an unknown cause. So the zero of these shifts is unsure by about that much, and those from the blank were mostly more negative than the measured ones. This layer's mean shift is negative from the blank and positive from the stack with no layer, so the calculation doesn't show which way it moves a threshold.", "threshold_shift_of_all_cells_V": {"mean": -0.05, "standard_error": 0.076, "cells": 117, "mean_from_the_stack_with_no_layer": 0.253}, "r2SCAN": {"vacuum_step_hafnia_less_silica_eV": -1.059, "slab_gap_eV": 1.363, "highest_filled_state_shares": {"O": 0.95, "Si": 0.0, "Hf": 0.05, "Sn": 0.0, "Al": 0.0}, "lowest_empty_state_shares": {"O": 0.53, "Si": 0.01, "Hf": 0.02, "Sn": 0.42, "Al": 0.01}, "threshold_shift_V": -0.434, "largest_force_left_eV_per_angstrom": 0.89, "dopants": {"Al": {"effective_coordination_number": 3.95, "oxygen_bond_angstrom": 1.78, "share_of_its_oxygens_on_Si": 0.26, "share_of_its_oxygens_on_Hf": 0.74}, "Sn": {"effective_coordination_number": 4.57, "oxygen_bond_angstrom": 2.044, "share_of_its_oxygens_on_Si": 0.43, "share_of_its_oxygens_on_Hf": 0.57}}, "Si_O_Si_bridges": 42, "oxygens_on_one_Si": 12, "O_O_bonds": 0}, "HSE06_on_that_structure": {"vacuum_step_hafnia_less_silica_eV": -1.159, "slab_gap_eV": 2.345}, "structure_from_the_learned_potentials": {"cell_angstrom": [10.5, 10.5, 29.0], "elements": "O Si Si O O Si Si O O Si O O Si O O O O O Si O O O O O O O O O Si O O Si O O O Si Si O O O Si O O O Si O O Si O O Si Si Si O Si O O O O Si O O Si Si Si O Si Si O O O O Hf Hf O Hf Hf O O O Hf Hf O O O O O O O O O O Hf O O O Hf Hf Hf O O O O O O Hf O Hf O O O O O O O O O Hf Hf Hf O O O Hf O O O Hf O O Hf Hf Hf O O Hf O O Hf O O Hf O Hf O Sn Al O O O O O O Al Sn Al O Al O O Al O Al O O", "tags": "100010111110100100110000101010101110111100001000010111000110101000100110121112112212122212122221121221112221121211222221211111121211212222111122111111111111111111111", "positions_angstrom": [[10.134, 0.08, 10.052], [2.773, 7.508, 6.249], [5.548, 6.995, 7.053], [3.584, 1.217, 7.994], [1.143, 1.423, 12.441], [3.217, 6.475, 8.759], [10.23, 5.015, 10.784], [2.499, 3.683, 12.867], [8.993, 0.294, 12.387], [8.803, 10.151, 10.92], [8.142, 2.457, 9.598], [2.497, 7.604, 7.848], [1.057, 3.021, 12.499], [8.548, 8.969, 6.091], [0.393, 4.509, 6.827], [2.161, 7.495, 14.013], [6.854, 7.806, 7.565], [10.115, 5.268, 9.19], [4.07, 0.577, 9.408], [8.877, 8.512, 11.225], [9.142, 8.653, 8.661], [6.147, 5.694, 6.291], [2.276, 0.732, 5.861], [8.913, 0.657, 7.628], [0.723, 3.788, 11.067], [10.33, 0.14, 5.484], [10.314, 3.369, 13.489], [8.212, 4.478, 7.535], [0.402, 0.967, 15.997], [4.796, 1.503, 5.711], [8.748, 4.596, 11.198], [2.027, 4.667, 6.781], [3.217, 7.323, 10.162], [7.446, 2.785, 12.361], [4.908, 1.897, 9.947], [0.05, 9.358, 9.081], [5.121, 3.526, 9.722], [4.859, 9.603, 9.497], [0.795, 0.222, 17.45], [4.045, 8.712, 12.055], [6.69, 4.342, 6.992], [7.545, 0.778, 5.367], [4.416, 7.71, 6.097], [2.776, 3.269, 6.371], [6.605, 3.52, 13.579], [5.593, 3.934, 8.134], [2.401, 5.958, 5.813], [9.656, 5.201, 7.643], [9.346, 6.672, 7.032], [4.764, 7.941, 14.62], [8.824, 0.057, 6.096], [3.904, 4.299, 12.355], [10.455, 7.968, 11.433], [0.736, 8.24, 10.005], [1.202, 10.078, 6.189], [2.55, 5.073, 8.269], [4.798, 6.534, 8.413], [0.069, 6.37, 11.613], [3.935, 4.192, 10.648], [6.364, 1.635, 6.124], [6.391, 4.14, 10.474], [6.475, 1.238, 7.707], [7.742, 3.405, 10.899], [3.366, 1.736, 6.478], [7.773, 1.135, 8.69], [0.888, 9.844, 7.779], [3.683, 8.897, 10.517], [8.456, 7.984, 7.357], [6.737, 3.186, 5.879], [4.129, 5.821, 12.801], [7.567, 0.059, 9.927], [1.851, 8.677, 5.595], [8.174, 3.353, 19.239], [4.629, 2.163, 23.207], [7.692, 7.637, 14.266], [0.972, 3.382, 19.51], [3.178, 5.596, 17.998], [2.878, 1.014, 23.631], [6.381, 8.446, 16.401], [2.95, 9.735, 16.135], [2.876, 10.08, 22.103], [6.381, 10.078, 22.102], [5.196, 6.059, 16.997], [4.628, 3.416, 21.625], [6.718, 5.054, 14.068], [6.381, 8.706, 23.572], [9.879, 8.705, 23.583], [8.139, 8.668, 21.62], [6.543, 7.501, 19.188], [2.876, 6.267, 23.632], [10.224, 7.808, 16.287], [4.629, 0.691, 21.816], [9.876, 4.825, 22.108], [8.128, 5.943, 21.812], [6.379, 1.014, 23.63], [8.995, 4.084, 17.455], [10.079, 5.876, 17.368], [4.628, 7.413, 23.204], [6.188, 6.58, 15.254], [1.12, 8.667, 21.62], [8.131, 3.418, 21.623], [7.825, 6.421, 16.776], [3.693, 6.828, 19.388], [6.318, 2.384, 19.952], [1.127, 0.694, 21.814], [2.875, 4.826, 22.11], [4.627, 5.94, 21.817], [2.95, 0.142, 18.136], [6.431, 9.953, 19.948], [6.38, 3.455, 23.578], [8.587, 9.682, 17.795], [8.13, 0.694, 21.811], [4.24, 3.907, 17.886], [9.415, 7.066, 18.92], [1.127, 3.416, 21.628], [2.874, 8.706, 23.571], [6.378, 6.265, 23.63], [8.13, 2.161, 23.205], [6.378, 4.827, 22.107], [9.762, 3.472, 15.369], [4.629, 8.666, 21.62], [7.397, 1.602, 17.865], [9.752, 9.937, 20.005], [8.347, 8.452, 16.067], [9.915, 2.017, 19.141], [2.399, 1.922, 19.159], [2.169, 6.907, 16.883], [8.13, 7.413, 23.203], [9.792, 4.451, 20.041], [9.874, 3.453, 23.581], [8.332, 8.513, 19.509], [1.596, 8.291, 15.615], [1.125, 7.414, 23.204], [2.833, 4.398, 20.017], [9.875, 6.262, 23.632], [9.878, 10.075, 22.105], [9.878, 1.01, 23.632], [1.126, 5.942, 21.816], [4.733, 8.421, 19.552], [6.855, 4.848, 19.305], [4.649, 1.2, 18.371], [4.266, 2.914, 19.49], [2.878, 3.456, 23.583], [1.127, 2.16, 23.21], [1.2, 4.776, 18.076], [6.992, 9.364, 13.265], [9.798, 0.371, 18.515], [0.559, 8.943, 12.529], [7.39, 2.8, 14.879], [8.123, 10.103, 14.902], [0.537, 10.372, 14.802], [3.054, 9.772, 19.898], [5.514, 0.345, 15.476], [0.22, 0.081, 13.009], [7.275, 1.106, 15.929], [4.816, 9.293, 16.019], [2.824, 10.35, 10.252], [6.61, 6.097, 18.104], [4.508, 9.269, 17.825], [1.008, 2.442, 15.823], [3.693, 7.453, 13.233], [10.369, 5.263, 15.524], [6.256, 0.921, 19.002], [9.342, 1.451, 16.21], [5.057, 3.349, 13.073]]}, "structure_after_r2SCAN": {"cell_angstrom": [10.5, 10.5, 29.0], "elements": "O Si Si O O Si Si O O Si O O Si O O O O O Si O O O O O O O O O Si O O Si O O O Si Si O O O Si O O O Si O O Si O O Si Si Si O Si O O O O Si O O Si Si Si O Si Si O O O O Hf Hf O Hf Hf O O O Hf Hf O O O O O O O O O O Hf O O O Hf Hf Hf O O O O O O Hf O Hf O O O O O O O O O Hf Hf Hf O O O Hf O O O Hf O O Hf Hf Hf O O Hf O O Hf O O Hf O Hf O Sn Al O O O O O O Al Sn Al O Al O O Al O Al O O", "tags": "100010111110100100110000101010101110111100001000010111000110101000100110121112112212122212122221121221112221121211222221211111121211212222111122111111111111111111111", "positions_angstrom": [[10.049, 0.014, 10.124], [2.773, 7.508, 6.249], [5.548, 6.995, 7.053], [3.584, 1.217, 7.994], [1.012, 1.368, 12.199], [3.217, 6.475, 8.759], [10.322, 4.959, 10.752], [2.684, 3.462, 12.78], [8.692, 0.064, 12.375], [8.663, 9.99, 10.829], [8.262, 2.401, 9.57], [2.497, 7.604, 7.848], [1.198, 2.965, 12.328], [8.548, 8.969, 6.091], [0.393, 4.509, 6.827], [2.734, 7.795, 13.453], [6.854, 7.806, 7.565], [10.115, 5.268, 9.19], [4.224, 0.539, 9.318], [8.766, 8.37, 11.19], [9.142, 8.653, 8.661], [6.147, 5.694, 6.291], [2.276, 0.732, 5.861], [8.913, 0.657, 7.628], [0.926, 3.806, 10.936], [10.33, 0.14, 5.484], [10.5, 3.413, 13.329], [8.212, 4.478, 7.535], [0.978, 1.048, 15.767], [4.796, 1.503, 5.711], [8.894, 4.458, 11.238], [2.027, 4.667, 6.781], [3.274, 7.355, 10.162], [7.569, 2.582, 12.257], [5.094, 1.821, 9.888], [0.05, 9.358, 9.081], [5.245, 3.46, 9.698], [4.949, 9.544, 9.124], [1.37, 0.301, 17.2], [4.864, 8.515, 11.689], [6.69, 4.342, 6.992], [7.545, 0.778, 5.367], [4.416, 7.71, 6.097], [2.776, 3.269, 6.371], [6.841, 3.305, 13.534], [5.593, 3.934, 8.134], [2.401, 5.958, 5.813], [9.656, 5.201, 7.643], [9.346, 6.672, 7.032], [5.423, 7.895, 14.24], [8.824, 0.057, 6.096], [4.103, 4.131, 12.344], [10.399, 7.886, 11.432], [0.722, 8.271, 10.061], [1.202, 10.078, 6.189], [2.55, 5.073, 8.269], [4.798, 6.534, 8.413], [0.105, 6.309, 11.605], [4.071, 4.061, 10.654], [6.364, 1.635, 6.124], [6.525, 4.088, 10.441], [6.475, 1.238, 7.707], [7.858, 3.326, 10.861], [3.366, 1.736, 6.478], [7.773, 1.135, 8.69], [0.888, 9.844, 7.779], [4.053, 8.824, 10.357], [8.456, 7.984, 7.357], [6.737, 3.186, 5.879], [4.389, 5.664, 12.744], [7.475, 0.01, 9.867], [1.851, 8.677, 5.595], [8.594, 3.304, 19.058], [5.12, 2.258, 22.886], [8.274, 7.496, 14.042], [1.523, 3.462, 19.231], [3.68, 5.667, 17.519], [3.369, 1.11, 23.31], [6.99, 8.439, 16.074], [3.572, 9.764, 15.791], [3.367, 10.176, 21.783], [6.872, 10.174, 21.781], [5.727, 6.117, 16.769], [5.119, 3.511, 21.305], [7.088, 4.851, 13.94], [6.872, 8.802, 23.251], [10.37, 8.8, 23.263], [8.63, 8.763, 21.3], [6.963, 7.529, 18.96], [3.367, 6.362, 23.312], [10.948, 7.808, 15.997], [5.12, 0.787, 21.496], [10.367, 4.921, 21.787], [8.619, 6.039, 21.492], [6.87, 1.109, 23.31], [9.311, 3.982, 17.228], [10.409, 5.675, 17.375], [5.119, 7.509, 22.883], [6.724, 6.453, 15.04], [1.611, 8.763, 21.3], [8.622, 3.513, 21.303], [8.267, 6.282, 16.511], [3.983, 6.944, 18.938], [6.779, 2.373, 19.697], [1.618, 0.79, 21.494], [3.366, 4.922, 21.79], [5.118, 6.036, 21.497], [3.495, 0.216, 17.808], [6.919, 10.014, 19.62], [6.871, 3.551, 23.258], [9.044, 9.825, 17.474], [8.622, 0.79, 21.491], [4.761, 3.981, 17.553], [9.643, 7.35, 18.271], [1.618, 3.512, 21.307], [3.365, 8.802, 23.251], [6.869, 6.361, 23.31], [8.622, 2.257, 22.885], [6.869, 4.923, 21.787], [10.135, 3.495, 15.23], [5.12, 8.761, 21.3], [7.838, 1.602, 17.603], [10.216, 10.008, 19.67], [9.049, 8.239, 16.131], [10.41, 2.104, 18.903], [2.905, 2.013, 18.82], [3.134, 6.928, 16.121], [8.621, 7.509, 22.883], [10.286, 4.642, 19.582], [10.365, 3.549, 23.261], [8.678, 8.721, 19.248], [2.209, 8.342, 15.164], [1.616, 7.51, 22.884], [3.332, 4.462, 19.706], [10.366, 6.357, 23.312], [10.37, 10.171, 21.785], [10.369, 1.106, 23.312], [1.617, 6.038, 21.496], [5.13, 8.422, 19.258], [7.314, 4.87, 19.139], [5.133, 1.332, 17.972], [4.749, 3.018, 19.18], [3.369, 3.552, 23.262], [1.618, 2.256, 22.889], [1.731, 4.862, 17.747], [7.515, 9.266, 13.563], [10.333, 0.48, 18.213], [0.327, 8.816, 12.66], [7.715, 2.597, 14.781], [8.983, 9.925, 14.83], [1.114, 10.462, 14.584], [3.567, 9.862, 19.553], [6.338, -0.01, 14.762], [0.306, 0.015, 12.968], [7.947, 0.889, 15.781], [5.348, 9.153, 15.729], [3.194, 10.283, 10.396], [7.08, 6.104, 17.927], [5.137, 9.369, 17.529], [1.475, 2.553, 15.566], [4.272, 7.381, 12.901], [10.739, 5.264, 15.49], [6.658, 0.965, 18.697], [9.905, 1.456, 16.086], [5.253, 3.212, 13.124]]}, "run_times": ["melt and quench of 2 cells with the learned potential PET-MAD, 64 runs (165 atoms): 2,051 to 6,573 s each on 4 vCPUs (AMD EPYC, Intel Xeon).", "r²SCAN relaxation, 127 runs (165 atoms): 98 to 1,062 s each on 16 vCPUs (AMD EPYC, Intel Xeon).", "HSE06 single point, 3 runs (165 atoms): 389 to 684 s each on 16 vCPUs (AMD EPYC)."]}